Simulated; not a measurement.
{"formula": "LaOs2", "space_group": "P6_3/mmc", "property": "relaxed structure and formation energy", "method": {"name": "r²SCAN", "program": "our DFT code", "known_error": "On alloys and other crystals with few anions or none in our tests, it missed measured formation enthalpies by 0.05 eV per atom and volumes by 1.5% on average."}, "notes": ["A learned potential took the relaxation's first steps, and DFT finished it. No distortion of lower symmetry was looked for, except any that an order of spins or orbitals brings, so the crystal may be unstable against one.", "The values with spin–orbit coupling rest on a further run, with no atom moved. All the others leave it out. In our tests on six compounds, our DFT code and VASP differed by 0.01 eV per atom on average in the coupling's effect on the formation energy.", "The hull is built from a list of measured and predicted phases of these elements, in the same method. Most of those were relaxed by a learned potential and then loosely by DFT, which in a few left the potential's cell as it was.", "In our tests the cohesive energies of 22 transition metals missed by 0.4 eV per atom on average, and a compound carries its elements' errors in proportion.", "The states at the Fermi level are averaged over about 0.1 eV.", "A label such as Os1 counts that element's sites, in the structure's order.", "The formation energy is relative to double hcp La and hcp Os."], "structure": {"cell": {"a": 5.337, "c": 9.326}, "sites": [["La", "4f", "1/3", "2/3", 0.065], ["Os", "2a", 0, 0, 0], ["Os", "6h", 0.8309, 0.6618, 0.25]], "relaxed_in": "r²SCAN", "before_relaxation": {"source": "a calculated one from the Materials Project", "space_group": "P6_3/mmc", "cell": {"a": 5.346, "c": 9.327}, "sites": [["La", "4f", "1/3", "2/3", 0.0651], ["Os", "2a", 0, 0, 0], ["Os", "6h", 0.8308, 0.6616, 0.25]]}}, "values": {"formation_energy_eV_per_atom": -0.06, "energy_above_hull_meV_per_atom": 55, "cohesive_energy_eV_per_atom": 6.78, "band_gap_eV": 0.0, "states_at_fermi_level_per_eV_per_atom": 0.95, "unenhanced_sommerfeld_coefficient_mJ_per_K2_per_mol_of_atoms": 2.24, "density_g_per_cm3": 15.0, "volume_Å3_per_atom": 19.17, "magnetic_order": "none", "formation_energy_with_spin_orbit_eV_per_atom": -0.082, "band_gap_with_spin_orbit_eV": 0.0, "states_at_fermi_level_with_spin_orbit_per_eV_per_atom": 0.94, "dimensions_of_bonding": 3, "is_polar": false, "nearest_neighbours_Å": {"Os–Os": 2.63, "La–Os": 3.14}, "neighbours": {"La": "12 Os (3 at 3.14, 6 at 3.18 and 3 at 3.31 Å) and 4 La (3 at 3.31 and 1 at 3.45 Å)", "Os1": "6 Os at 2.81 Å and 6 La at 3.14 Å [icosahedron]", "Os2": "6 Os (2 at 2.63, 2 at 2.71 and 2 at 2.81 Å) and 6 La (4 at 3.18 and 2 at 3.31 Å) [icosahedron]"}, "lowest_mixture_of_other_formulas": [{"formula": "LaOs", "space_group": "P6_3/mmc", "share_of_atoms": 0.667, "formation_energy_eV_per_atom": -0.174, "structure_is_from": "OQMD"}, {"formula": "Os", "share_of_atoms": 0.333}], "energy_above_that_mixture_meV_per_atom": 55}, "measured": ["Measured: band gap 0 eV (C14, a metal, no gap).", "Measured on LaOs2 (Fd-3m): volume 19.29 Å³/atom (diffraction)."], "notes_on_the_results": {"notes": ["Another structure of this formula, a measured one (COD 1537874) in space group Fd-3m, lies 32 meV per atom above the crystal.", "No lower state came from starting with parallel or opposed spins."]}, "run_times": {"relaxation_and_ground_state": ["Our DFT code, r²SCAN single point, 8 runs (12 atoms): from 6 s (196 k-points, light settings) to 2.6 min (196 k-points, spin-polarised, light settings) on 4 vCPUs (AMD EPYC), summing to 6.6 min.", "Our DFT code, r²SCAN single point, 4 runs (spin-polarised, light settings): from 21 s to 1.9 min (both of those: 12 atoms, 196 k-points) on 16 vCPUs, summing to 4.2 min.", "Our DFT code, r²SCAN relaxation (12 atoms, 245 k-points, 8 steps): 59 s on 16 vCPUs (AMD EPYC).", "Our DFT code, r²SCAN single point with band energies (12 atoms, 320 k-points, bands at 90 k-points): 7 s on 16 vCPUs (AMD EPYC).", "Our DFT code, r²SCAN single point with density of states (12 atoms, 144 k-points, 1,152-point k-mesh for the density of states): 10 s on 16 vCPUs (Intel Xeon).", "Our DFT code, r²SCAN+SOC single point with density of states (12 atoms, 144 k-points, 1,152-point k-mesh for the density of states): 3.2 min on 16 vCPUs (AMD EPYC).", "Together these used 2.8 vCPU-hours."]}}